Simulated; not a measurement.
{"formula": "Sr3GaAlSn2", "space_group": "Imm2", "property": "surface energy and work function", "of": {"face": "(0 0 1)", "terminations": ["Sr, with Sn at 0.79 Å beneath it as cut", "Sr, with Sn at 0.84 Å beneath it as cut"]}, "method": {"name": "r²SCAN on a slab", "program": "dft", "known_error": "In our r²SCAN tests, work functions were 0.2 eV too low on average and up to 0.7 (37 faces of 16 crystals), and five elements' mean surface energies within 21% of measurement; compounds' are untested."}, "notes": ["The surface stress is rough: in our test on one face of a metal, it went from 0.8 to 1.9 N/m with the mesh and the thickness.", "The slab's two sides differ, so its energy and stress are their means, and any pair of numbers is in the order of the terminations.", "The slab is bare and stoichiometric. A learned potential (PET-OMat) chose its cut and starting positions, from which r²SCAN relaxed it, with its middle held. A reconstruction may have been missed, and no other thickness was tried.", "The values leave out spin–orbit coupling."], "structure": {"cell": {"a": 4.476, "b": 4.962, "c": 19.791}, "sites": [["Sr", "2a", 0, 0, 0], ["Sr", "2a", 0, 0, 0.3631], ["Sr", "2b", 0, 0.5, 0.6787], ["Ga", "2b", 0, 0.5, 0.1184], ["Al", "2b", 0, 0.5, 0.2425], ["Sn", "2a", 0, 0, 0.5401], ["Sn", "2a", 0, 0, 0.8207]], "relaxed_in": "r²SCAN", "starting_structure": "a calculated one from the Open Quantum Materials Database", "slab": {"atoms": 14, "thickness_A": 19.8, "surface_cell": {"a": 4.48, "b": 4.96, "gamma": 90.0}}}, "values": {"mean_surface_energy_J_per_m2": 0.4, "work_function_eV": [2.11, 1.96], "mean_tensile_surface_stress_averaged_over_directions_N_per_m": 0.6, "outer_atoms_move_out_from_slab_middle_A": [{"Sr": -0.07}, {"Sr": -0.07}]}, "ground_state": {"method": "r²SCAN", "program": "dft", "energy_above_hull_meV_per_atom": 0, "magnetic_order": "none"}, "notes_on_the_results": {"notes": ["The cut breaks 18.0 Sr–Sr (4.30 Å) and 9.0 Sr–Sn (3.50 to 3.55 Å) bonds per nm², for the two new faces together."]}, "run_times": {"this_property": ["The learned potential PET-OMat, first guess at the structure, which DFT may not use (7 atoms): 17 s on 4 vCPUs (AMD EPYC).", "The learned potential PET-OMat, screening and relaxations of candidate slabs, 3 runs (at most 112 atoms): from 34 s (1 face) to 2.1 min (13 faces) on 16 vCPUs, summing to 3.9 min.", "r²SCAN relaxation in a fixed cell, 5 runs (cell with vacuum): from 15 s (14 atoms, 72 k-points, 4 steps) to 3.3 min (28 atoms, 32 k-points, 6 steps) on 16 vCPUs, summing to 7.4 min.", "r²SCAN single point, 8 runs: from 16 s (14 atoms, 143 k-points, cell with vacuum) to 1.9 min (21 atoms, 78 k-points, cell with vacuum) on 16 vCPUs, summing to 9.5 min.", "Together these used 5.6 vCPU-hours.", "These runs were for 5 cuts of its faces together."]}}